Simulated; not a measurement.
{"formula": "MgIn2O4", "space_group": "P4_122", "property": "lattice thermal conductivity", "of": {"temperature_K": 600}, "method": {"name": "the phonons' Boltzmann equation with three-phonon, four-phonon and isotope scattering, and wave-like tunnelling between branches, on forces from r²SCAN", "program": "The DFT code, phono3py 4.13 and FourPhonon 1.3, with our own scripts for the force constants", "known_error": "In our test of r²SCAN near 300 K on 44 crystals that are bonded in three dimensions, it lay typically 13% above single crystals' measured values and 50% above polycrystals', and one in ten was off by a factor of 2."}, "notes": ["The crystal is taken as perfectly ordered, and any mixing of its elements on one kind of site, as in a solid solution, would usually lower the conductivity, and greatly if their masses differ widely.", "The conductivity is a mean over directions, for the perfect lattice as it is at 0 K, whether or not that survives to this temperature.", "The force constants were fitted to the forces in 50 randomly displaced supercells, with Born charges found by perturbation theory with r²SCAN.", "The strongest bonds set the cubic forces' share, which says little of a loosely held atom.", "The carriers' medians are weighted by the heat that each mode carries, and that of the free path needn't be the product of the other two. These medians follow whichever modes still carry the heat, so more scattering can raise them.", "Branches are counted from the lowest at each wavevector.", "The phonons' mesh has 245 wavevectors, and a listed mode's share of the heat is that of all its equivalent wavevectors together. The modes nearest Γ also stand for the longer waves that the mesh misses, so their shares, and those of the lowest frequencies, depend on the mesh.", "Tunnelling between branches is in the conductivity, and is left out of the shares of the heat and of the medians.", "The grains' walls are taken to scatter every phonon. The values by axis within one grain have the bulk crystal's tunnelling.", "An element's sites are numbered in the order in which the structure lists them.", "Wavevectors q are in the reciprocal axes of the conventional cell.", "The remaining notes are on the crystal's structure and ground state.", "The gap of an oxide of Zn, Cd, In or tetravalent Sn in r²SCAN is often half the real one."], "values": {"conductivity_W_per_m_K": 6.8, "conductivity_by_axis_W_per_m_K": {"a": 6.6, "b": 6.6, "c": 7.1}, "isotopically_pure_conductivity_W_per_m_K": 6.8, "conductivity_in_100_nm_grains_W_per_m_K": 3.6, "conductivity_by_axis_within_one_100_nm_grain_W_per_m_K": {"a": 3.5, "b": 3.5, "c": 3.8}, "frequency_below_which_heat_is_carried_in_100_nm_grains_cm-1": {"50%": 68, "90%": 149}, "percent_of_heat_by_the_lowest_three_branches_in_100_nm_grains": 73, "lattice_thermal_diffusivity_mm2_per_s": 2.2, "isochoric_heat_capacity_MJ_per_m3_K": 3.09, "heat_carriers": {"median_free_path_nm": 98, "median_speed_km_per_s": 3.3, "median_lifetime_ps": 22, "percent_of_heat_capacity_that_carries_half_the_heat": 0.29}, "frequency_below_which_heat_is_carried_cm-1": {"50%": 50, "90%": 97}, "percent_of_heat_by_frequency_cm-1": {"0 to 40": 33, "40 to 60": 31, "60 to 80": 20, "80 to 100": 7, "100 to 120": 3, "120 to 140": 1, "140 to 160": 2, "over 160": 4}, "percent_of_heat_by_branch": {"1": 24, "2": 39, "3": 23, "4": 3, "5": 2, "6": 0, "7 to 84": 9}, "modes_that_carry_the_most_heat": [{"branch": 2, "at": "q = (1/7, 0, 0)", "equivalent_wavevectors": 4, "frequency_cm-1": 28, "speed_km_per_s": 3.6, "lifetime_ps": 120, "percent_of_heat": 8.5}, {"branch": 3, "at": "q = (1/7, 0, 0)", "equivalent_wavevectors": 4, "frequency_cm-1": 48, "speed_km_per_s": 6.2, "lifetime_ps": 38, "percent_of_heat": 8.2}, {"branch": 3, "at": "q = (1/7, 0, 1/5)", "equivalent_wavevectors": 8, "frequency_cm-1": 69, "speed_km_per_s": 6.0, "lifetime_ps": 18, "percent_of_heat": 6.3}, {"branch": 1, "at": "q = (0, 0, 1/5)", "equivalent_wavevectors": 2, "frequency_cm-1": 26, "speed_km_per_s": 3.7, "lifetime_ps": 130, "percent_of_heat": 4.8}, {"branch": 2, "at": "q = (1/7, 1/7, 1/5)", "equivalent_wavevectors": 8, "frequency_cm-1": 47, "speed_km_per_s": 3.4, "lifetime_ps": 47, "percent_of_heat": 4.7}, {"branch": 2, "at": "q = (0, 0, 1/5)", "equivalent_wavevectors": 2, "frequency_cm-1": 29, "speed_km_per_s": 3.5, "lifetime_ps": 110, "percent_of_heat": 3.8}, {"branch": 2, "at": "q = (1/7, 1/7, 0)", "equivalent_wavevectors": 4, "frequency_cm-1": 39, "speed_km_per_s": 3.4, "lifetime_ps": 64, "percent_of_heat": 3.6}, {"branch": 2, "at": "q = (1/7, 0, 1/5)", "equivalent_wavevectors": 8, "frequency_cm-1": 32, "speed_km_per_s": 3.1, "lifetime_ps": 36, "percent_of_heat": 3.3}], "heat_capacity_weighted_anharmonic_linewidth_percent_of_frequency": 2.9, "cubic_forces_at_classical_thermal_displacements_percent_of_harmonic": 24, "four_phonon_percent_of_heat_carrying_phonons_scattering": 6, "tunnelling_percent_of_conductivity": 8}, "structure": {"cell": {"a": 6.278, "c": 8.883}, "sites": [["Mg", "4a", 0, 0.2371, 0], ["In", "4b", 0.5, 0.2374, 0], ["In", "4c", 0.2485, 0.2485, 0.375], ["O", "8d", 0.0137, 0.2434, 0.7644], ["O", "8d", 0.2447, 0.4752, 0.9946]], "relaxed_in": "r²SCAN", "starting_structure": "a calculated one from the Open Quantum Materials Database"}, "ground_state": {"method": "r²SCAN", "program": "dft", "energy_above_hull_meV_per_atom": 27, "magnetic_order": "none"}, "notes_on_the_results": {"notes": ["The conductivity would be 5% higher without four-phonon scattering, and unchanged in the relaxation-time approximation.", "Our own correction for the longest sound waves, which phono3py's mesh samples poorly, gives 20% of the conductivity.", "Tunnelling isn't calculated again for the mean values without four-phonon scattering, with one isotope of each element and in grains, but is held at 0.53 W/(m K).", "By the fitted force constants, the lowest optical mode at Γ is 87 cm⁻¹, moving the atoms mostly perpendicular to c, with 92% of its kinetic energy on In (54% on In1 and 37% on In2); and the lowest mode of the waves that double the cell, at X, is 61 cm⁻¹, moving the atoms mostly perpendicular to c, with 83% of its kinetic energy on In (42% on In1 and 40% on In2) and 15% on O.", "A separate calculation of its harmonic spectrum, by frozen waves, found no imaginary mode at its own wavevectors."]}, "run_times": {"this_property": ["Drawing of randomly displaced supercells: 3 s on 4 vCPUs (AMD EPYC).", "r²SCAN single point, 54 runs: from 10 s (112 atoms, 2 k-points) to 35 s (140 atoms, 4 k-points) on 16 vCPUs, summing to 18 min.", "r²SCAN DFPT permittivity and Born charges with their ground state (28 atoms, 75 k-points, further k-points of its own for the field's response): 70 s on 16 vCPUs (AMD EPYC).", "phono3py and FourPhonon, phonon Boltzmann transport with three-phonon scattering and randomly sampled four-phonon processes, after a fit of force constants to given forces (28 atoms, 245 three-phonon q-points): 3.9 min on 16 vCPUs (Intel Xeon).", "Together these used 6.3 vCPU-hours."]}}